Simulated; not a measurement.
{"formula": "C13H9N3O5", "space_group": "P2_1", "property": "effective masses", "method": {"name": "r²SCAN+rVV10 without spin–orbit coupling or phonons, as the bare bands' conductivity masses, averaged over each edge's carriers at 300 K", "program": "The DFT code and BoltzTraP2 26.3.1"}, "notes": ["A carrier's mass is the harmonic mean over directions.", "The distance to the next band is the least at one k-point, among the states within 0.1 eV of the edge.", "A density-of-states mass gives the effective density of states at 300 K, and can lie under the conductivity mass where a band isn't parabolic.", "Values are capped at 50 mₑ. A heavier mass is only rough, and the interpolation's noise can make it far too light.", "Coordinates of k are in the reciprocal axes of the conventional cell.", "The remaining notes are on the crystal's structure and ground state.", "In a crystal of molecules, the gap in r²SCAN+rVV10 was typically 35 to 45% narrower than by G₀W₀ in our tests."], "structure": {"cell": {"a": 3.709, "b": 21.18, "c": 7.24, "beta": 89.81}, "sites": [["C", "2a", -0.0033, 0, 0.4594], ["C", "2a", 0.062, 0.9655, 0.7756], ["C", "2a", 0.112, 0.5203, 0.1631], ["C", "2a", 0.1157, 0.9557, 0.5866], ["C", "2a", 0.1784, 0.5534, 0.4753], ["C", "2a", 0.2075, 0.9229, 0.9222], ["C", "2a", 0.237, 0.5644, 0.2885], ["C", "2a", 0.228, 0.2163, 0.8261], ["C", "2a", 0.2862, 0.2752, 0.748], ["C", "2a", 0.3386, 0.2074, 0.007], ["C", "2a", 0.4429, 0.8153, 0.9779], ["C", "2a", 0.4476, 0.3252, 0.84], ["C", "2a", 0.4988, 0.7561, 0.8959], ["H", "2a", 0.041, 0.9932, 0.3129], ["H", "2a", 0.1482, 0.5276, 0.0164], ["H", "2a", 0.1013, 0.1794, 0.7461], ["H", "2a", 0.1998, 0.8483, 0.7433], ["H", "2a", 0.2618, 0.9149, 0.5363], ["H", "2a", 0.299, 0.1624, 0.075], ["H", "2a", 0.3774, 0.6064, 0.2436], ["H", "2a", 0.4104, 0.748, 0.7556], ["H", "2a", 0.4809, 0.3703, 0.7738], ["O", "2a", 0.0403, 0.747, 0.5087], ["O", "2a", 0.2008, 0.5957, 0.7691], ["O", "2a", 0.2652, 0.3338, 0.478], ["O", "2a", 0.261, 0.9431, 0.0785], ["O", "2a", 0.5164, 0.6408, 0.5545], ["N", "2a", 0.1637, 0.2858, 0.5602], ["N", "2a", 0.2819, 0.8623, 0.8704], ["N", "2a", 0.3072, 0.6001, 0.609]], "relaxed_in": "r²SCAN+rVV10", "starting_structure": "a measured one from the Crystallography Open Database"}, "values": {"electron_mass_mₑ": 6.6, "electron_masses_by_direction_mₑ": {"at 2° from the normal to the ab plane": 3.8, "along b": 9.4, "at 2° from a": 12}, "electron_density_of_states_mass_mₑ": 6.1, "effective_density_of_conduction_states_at_300_K_per_cm3": 3.8e+20, "conduction_bottom_at": "Γ", "distance_to_the_next_conduction_band_eV": 0.0, "hole_mass_mₑ": 20, "hole_masses_by_direction_mₑ": {"at 2° from the normal to the bc plane": 8.9, "at 2° from c": 32, "along b": "over 50"}, "hole_density_of_states_mass_mₑ": 11, "effective_density_of_valence_states_at_300_K_per_cm3": 9.7e+20, "valence_top_at": "zone-boundary point k = (0.5, 0, 0)", "distance_to_the_next_valence_band_eV": 0.0}, "ground_state": {"method": "r²SCAN+rVV10", "program": "dft", "energy_above_hull_meV_per_atom": 422, "magnetic_order": "none"}, "notes_on_the_results": {"notes": ["Holes, whose edge lies at the zone-boundary point k = (0.5, 0, 0): 8.93 mₑ at 2° from the normal to the bc plane, 31.7 at 2° from c and 160 along b, with a harmonic mean of 20.0. Their density-of-states mass, with all bands and valleys, is 11.4 mₑ. At the edge's own wavevector, the next band lies 0.01 eV lower. Among the states within 0.1 eV of the edge, that vertical distance falls to zero.", "The remaining notes are on the crystal's structure and ground state.", "Its volume ends 9% smaller than in the measured structure from which it began. The calculation leaves out thermal and zero-point expansion."], "on_the_method": {"known_error": "We have no test on crystals of molecules or on bands as narrow as its electrons' and holes', whose masses depend strongly on the functional, and whose real carriers often hop as small polarons."}}, "run_times": {"this_property": ["r²SCAN+rVV10 single point with band energies, 5 runs (60 atoms, 18 k-points): from 17 s (bands at 28 k-points) to 5.4 min (bands at 320 k-points) on 16 vCPUs, summing to 12 min.", "BoltzTraP2, band interpolation and Boltzmann transport (60 atoms, 6 bands, 203 irreducible k-points): 5 s on 4 vCPUs (AMD EPYC).", "Together these used 3.3 vCPU-hours."]}}